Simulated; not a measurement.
{"formula": "VGe2", "space_group": "I4/mmm", "property": "orbital make-up of the electronic states", "method": {"name": "r²SCAN, with Löwdin's projections of the states", "program": "our DFT code", "known_error": "In our tests on 61 crystals, our DFT code and VASP agreed within 0.05 eV on a centre and 1 point on a share nine times in ten, but another choice of orbitals often changes a share by 10 to 60% of itself, and typically moves a centre by 0.1 eV, or by 0.3 for an early metal's d and 0.7 for a metal's p."}, "notes": ["Our DFT code projects the states on free atoms' orbitals, made orthogonal by Löwdin's method, and our own script averages over energy, so counts and shares are approximate.", "A shell's centre is the mean energy of the middle 80% of its filled states, over all its element's atoms, and its marks are the means around their 10% and 90% points. Its count includes its share of the bonds, so a formally empty shell has one too.", "Energies are from the Fermi level, and states are counted down to −17 eV. A shell may have gaps between its marks, so its centre is a mean and needn't be a level. Weight in a distant band can pull a mark far out, and the centre too.", "Densities of states are of both spins, and are converged to about 5%, except beside narrow peaks and in dips. Those at the Fermi level are averaged over about 0.1 eV, so beside a steep edge they take in its tail.", "The rest of the states lies in shells that aren't named, such as most elements' outer s, or in no orbital, as between the atoms. Most metals' empty p shells aren't projected on, so their neighbours' counts and shares take in part of that weight."], "caution": "The crystal's structure or ground state is in some doubt; see the notes after the results.", "structure": {"cell": {"a": 3.259, "c": 8.178}, "sites": [["V", "2a", 0, 0, 0], ["Ge", "4e", 0, 0, 0.3392]], "relaxed_in": "r²SCAN", "starting_structure": "a calculated one from the Alexandria database"}, "values": {"filled_shells": {"V 3d": {"electrons_per_atom": 4.1, "centre_eV": -1.41, "lower_mark_eV": -5.0, "upper_mark_eV": -0.4}, "Ge 4s": {"electrons_per_atom": 1.4, "centre_eV": -8.29, "lower_mark_eV": -12.1, "upper_mark_eV": -2.5}, "Ge 4p": {"electrons_per_atom": 2.7, "centre_eV": -3.89, "lower_mark_eV": -9.7, "upper_mark_eV": -0.9}}, "states_at_the_fermi_level_per_eV_per_atom": 0.4, "mean_states_per_eV_per_atom_in_ranges_from_the_fermi_level": {"−1.5 to 0 eV": 0.95, "−0.3 to 0 eV": 0.44, "0 to 0.3 eV": 0.39, "0 to 1.5 eV": 0.37}, "shares_at_the_fermi_level_percent": {"V 3d": 77, "Ge 4p": 18, "Ge 4s": 3, "the rest": 2}, "states_at_the_fermi_level_per_eV_per_atom_of_its_element": {"V 3d": 0.93, "Ge 4s": 0.017, "Ge 4p": 0.11}}, "ground_state": {"method": "r²SCAN", "program": "our DFT code", "energy_above_hull_meV_per_atom": 144, "magnetic_order": "none"}, "notes_on_the_results": {"notes": ["Within 1.5 eV of the Fermi level the density of states, per eV and atom and averaged over about 0.1 eV, is highest (1.52) at −1.00 eV. It stays above half of that from −1.58 to −0.58 eV, which reaches beyond those 1.5 eV. Within 1.5 eV of the Fermi level it is lowest (0.23) at +0.85 eV.", "The remaining notes are on the crystal's structure and ground state.", "Another structure of this formula, one from the Materials Project in space group P6_222, lies 50 meV per atom below the crystal."]}, "run_times": {"this_property": ["Our DFT code, r²SCAN single point with density of states (3 atoms, 12×12×12 k-mesh, 22×22×22 k-mesh for the density of states): 21 s on 4 vCPUs (AMD EPYC)."]}}